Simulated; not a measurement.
{"formula": "Mg2Pt9In", "space_group": "P4/mmm", "property": "optical response and colour of a metal", "method": {"name": "r²SCAN", "program": "dft", "known_error": "In our tests on 21 metals, its reflectance near 633 nm missed the measured one by 4 percentage points in the median, but by 19 to 28 in copper, TiN and AuAl₂, and in an earlier test by 38 in VN."}, "notes": ["The spectrum is that of independent particles, without local fields or spin–orbit coupling. The free electrons' damping isn't calculated, but taken as 0.1 eV. The transitions between bands are smeared by 0.1 eV, and their lifetimes, which would smooth peaks and dips, are left out.", "A reflectance is a flat surface's at normal incidence, and the colour is that of its mirror reflection in daylight. They and ε are means over polarisations. The film is free-standing and has that mean ε, and the sunlight is AM1.5G. The sphere is far smaller than the wavelength, and a value for a range is a mean over photon energy. The dip is the lowest clear local minimum from 390 to 750 nm, and its place is only rough.", "The lowest plasmon is taken as the first energy at which ε₁ rises through zero with an ε₂ under 2, or under 5 if that zero is sharp. The strongest peak of energy loss can lie far higher. Over 8 eV ε₁ often grazes zero, so the plasmon can be many eV wide, and another zero could have counted. Its energy hasn't been tested against measurement."], "structure": {"cell": {"a": 3.954, "c": 11.895}, "sites": [["Mg", "2g", 0, 0, 0.3359], ["Pt", "1c", 0.5, 0.5, 0], ["Pt", "2e", 0, 0.5, 0.5], ["Pt", "2h", 0.5, 0.5, 0.3365], ["Pt", "4i", 0, 0.5, 0.1728], ["In", "1a", 0, 0, 0]], "relaxed_in": "r²SCAN", "starting_structure": "a calculated one from the Alexandria database"}, "values": {"unscreened_plasma_energy_of_free_electrons_eV": 5.1, "least_unscreened_plasma_energy_over_polarisations_eV": 4.22, "polarisation_of_plasmon_and_onset": "across c", "lowest_plasmon_eV": 19.63, "interband_onset_eV": null, "reflectance_percent": {"450 nm": 63, "550 nm": 69, "633 nm": 60, "650 nm": 59}, "permittivity_at_633_nm": {"ε1": 1.3, "ε2": 32}, "dip_in_reflectance": {"wavelength_nm": 670, "reflectance_percent": 58}, "interband_ε2": {"0.5 eV": 60, "0.75 eV": 35, "1 eV": 32, "1.25 eV": 36, "1.5 eV": 30, "2 eV": 33, "3 eV": 13, "5 eV": 6.1}, "colour_CIELAB": {"L*": 86, "a*": -6, "b*": 3, "C*": 7}, "sunlight_absorbed_by_an_opaque_piece_percent": 33, "daylight_through_a_10_nm_film_percent": 13, "width_of_hyperbolic_range_eV": 0.0, "absorption_of_a_small_sphere_in_water_um2_per_um3": {"400 to 700 nm": 13, "700 to 1350 nm": 4.5}, "mean_interband_ε2_from_800_to_2500_nm": 35}, "ground_state": {"method": "r²SCAN", "program": "dft", "energy_above_hull_meV_per_atom": 2, "magnetic_order": "none"}, "notes_on_the_results": {"notes": ["The free electrons' plasma energy is 5.10 eV (5.5 across c and 4.2 along c). The plasmon is given for light polarised across c, where the crystal conducts best. That polarisation's ε₁ first rises through zero at 1.83 eV, but with an ε₂ of 27 that is too damped to count as a plasmon. The lowest zero that is sharp, or has little loss, is the plasmon at 19.63 eV.", "Up to 8 eV, the mean ε₂ of the transitions between bands has a local peak of 36 at 2.1 eV. For light polarised across c, the ε₂ of the transitions between bands is already over 1 at 0.3 eV, the lowest energy that is looked at, so no onset is given. A clear window, in which it stays under 1 just above the plasmon, is looked for only where the plasmon lies under 5 eV.", "Between 0.5 and 5 eV, a small sphere of it in water absorbs with its most prominent peak at 4.57 eV, where its cross-section for each volume is 85 μm² per μm³ and ε is −2.3 + 5.5i for the polarisation that absorbs most. The sphere's plasmon needs ε₁ near −3.5 and a small ε₂."]}, "run_times": {"this_property": ["r²SCAN single point with independent-particle optics (12 atoms, 324 k-points, 162-point k-mesh for the optics, 202 bands, k·p interpolation between the k-points): 2.2 min on 4 vCPUs (AMD EPYC)."]}}